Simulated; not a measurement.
{"material": "amorphous Zn₀.₉Ta₀.₁O₀.₇N₀.₃ on GaN", "family": "amorphous insulators on GaN and silicon carbide", "design": {"channel": "GaN", "host": "Zn", "guest": "Ta", "share": 0.1, "nitrogen": 0.3}, "what": "one periodic stack of amorphous Zn₀.₉Ta₀.₁O₀.₇N₀.₃ and GaN(0001), with two interfaces", "formula": "Ga120Ta7Zn63H18N143O55", "method": "Quenched from the melt with the learned potential PET-MAD, and partly relaxed in r²SCAN with the channel's inner planes held. The barriers use this stack's line-up, HSE06 edges for the channel, and dielectric-dependent PBE0 edges for the vibrating glass. The channel is two mirrored halves, whose backs are capped with hydrogen and face each other across a gap.", "check_against_measurements": {"summary": "Barriers for holes were compared with 18 photoemission values from three groups, mostly of simple oxides on GaN. A change of insulator within one group's values was 0.63 eV off, against 1.03 eV for predicting no change, but among the metal oxides alone it was hardly better than predicting no change. Barriers for electrons failed the same check (1.6 eV off, no better than no change), and oxynitrides, the interface's own dipole and the other properties are unchecked.", "properties": {"barrier for holes": {"bar": "missed, with an error in a change of 0.63 eV, where 0.5 was allowed and predicting no change gives 1.03", "least_change_taken_as_resolved": "0.65 eV"}}, "failed": {"barrier for electrons": "an error in a change of 1.63 eV, against a bar of 0.50 and 1.60 for predicting no change"}}, "known_limit": "Against 12 measured cases on GaN and SiC, ten of this method's conduction edges were within about 0.8 eV, as often high as low. MgO's was about 3 eV too low, and that of an oxide of Al and Ti 1.5 eV too high. So a change in the barrier for electrons between insulators was no better than predicting none.", "caveats": ["By our own rule, a cell is partly crystallised if its cations' strongest Bragg peak is over half a perfect crystal's. Glassy ones have 0.15 to 0.4 of it, and some lie between.", "The hybrid's gaps of these glasses can miss those of real films by about 2 eV either way. Silica's is 9.9 eV against a measured 8.9 (Afanas'ev and Stesmans, 2000), and MgO's barriers on GaN are 2.3 eV for holes and 0.1 for electrons, against a measured 1.2 and 2.8 (Supardan and colleagues, 2019)."], "against_photoemission": "This very pair wasn't compared. In the check's ZnO on GaN, the barrier for holes is 0.71 eV below one group's measured value. Nitrogen moves the valence edge, and this design may miss by another amount.", "quench_ps": 13.8, "partly_crystallised": false, "strongest_bragg_peak_of_the_cations": 0.355, "barriers_ev": {"electrons": -0.343, "holes": -0.213}, "r2scan_gap_at_one_k_point_ev": 1.379, "largest_force_left_ev_angstrom": 0.11, "structure_from_learned_potential": {"lattice_angstrom": [[9.567, 5.524, 0.0], [-9.567, 5.524, 0.0], [0.0, 0.0, 49.703]], "sites_fractional": [["Ga", 0.9967, 0.5021, 0.5652], ["Ga", 0.1684, 0.8369, 0.5642], ["Ga", 0.0005, 0.0011, 0.564], ["Ga", 0.1619, 0.3331, 0.5645], ["Ga", 0.3297, 0.6633, 0.563], ["Ga", 0.3305, 0.1688, 0.5626], ["Ga", 0.4993, 0.4982, 0.5644], ["Ga", 0.6637, 0.831, 0.5634], ["Ga", 0.5019, 0.9999, 0.5623], ["Ga", 0.6659, 0.3323, 0.5661], ["Ga", 0.83, 0.6667, 0.5674], ["Ga", 0.8302, 0.163, 0.5641], ["N", 0.1637, 0.6675, 0.5519], ["N", 0.3338, 0.0016, 0.5514], ["N", 0.1636, 0.1686, 0.551], ["N", 0.3309, 0.4966, 0.5517], ["N", 0.4968, 0.8304, 0.5508], ["N", 0.5002, 0.3331, 0.5515], ["N", 0.6654, 0.665, 0.5518], ["N", 0.8323, 0.9973, 0.5512], ["N", 0.6668, 0.1674, 0.5509], ["N", 0.8311, 0.5017, 0.5525], ["N", 0.999, 0.8325, 0.5525], ["N", 0.9967, 0.335, 0.5521], ["Ga", 0.1657, 0.6665, 0.5123], ["Ga", 0.3332, 0.0, 0.5119], ["Ga", 0.166, 0.167, 0.5119], ["Ga", 0.3332, 0.499, 0.5122], ["Ga", 0.4999, 0.8329, 0.5117], ["Ga", 0.501, 0.3337, 0.5123], ["Ga", 0.6672, 0.6662, 0.5125], ["Ga", 0.8334, 0.9998, 0.5121], ["Ga", 0.6672, 0.1677, 0.5121], ["Ga", 0.8328, 0.5004, 0.5131], ["Ga", 0.9991, 0.8325, 0.5128], ["Ga", 0.9995, 0.3338, 0.5126], ["N", 0.0, 0.5, 0.4994], ["N", 0.1667, 0.8333, 0.4994], ["N", 0.0, 0.0, 0.4994], ["N", 0.1667, 0.3333, 0.4994], ["N", 0.3333, 0.6667, 0.4994], ["N", 0.3333, 0.1667, 0.4994], ["N", 0.5, 0.5, 0.4994], ["N", 0.6667, 0.8333, 0.4994], ["N", 0.5, 0.0, 0.4994], ["N", 0.6667, 0.3333, 0.4994], ["N", 0.8333, 0.6667, 0.4994], ["N", 0.8333, 0.1667, 0.4994], ["Ga", 0.0, 0.5, 0.46], ["Ga", 0.1667, 0.8333, 0.46], ["Ga", 0.0, 0.0, 0.46], ["Ga", 0.1667, 0.3333, 0.46], ["Ga", 0.3333, 0.6667, 0.46], ["Ga", 0.3333, 0.1667, 0.46], ["Ga", 0.5, 0.5, 0.46], ["Ga", 0.6667, 0.8333, 0.46], ["Ga", 0.5, 0.0, 0.46], ["Ga", 0.6667, 0.3333, 0.46], ["Ga", 0.8333, 0.6667, 0.46], ["Ga", 0.8333, 0.1667, 0.46], ["N", 0.1667, 0.6667, 0.4471], ["N", 0.3333, 1.0, 0.4471], ["N", 0.1667, 0.1667, 0.4471], ["N", 0.3333, 0.5, 0.4471], ["N", 0.5, 0.8333, 0.4471], ["N", 0.5, 0.3333, 0.4471], ["N", 0.6667, 0.6667, 0.4471], ["N", 0.8333, 1.0, 0.4471], ["N", 0.6667, 0.1667, 0.4471], ["N", 0.8333, 0.5, 0.4471], ["N", 0.0, 0.8333, 0.4471], ["N", 1.0, 0.3333, 0.4471], ["Ga", 0.1667, 0.6667, 0.4077], ["Ga", 0.3333, 1.0, 0.4077], ["Ga", 0.1667, 0.1667, 0.4077], ["Ga", 0.3333, 0.5, 0.4077], ["Ga", 0.5, 0.8333, 0.4077], ["Ga", 0.5, 0.3333, 0.4077], ["Ga", 0.6667, 0.6667, 0.4077], ["Ga", 0.8333, 1.0, 0.4077], ["Ga", 0.6667, 0.1667, 0.4077], ["Ga", 0.8333, 0.5, 0.4077], ["Ga", 0.0, 0.8333, 0.4077], ["Ga", 1.0, 0.3333, 0.4077], ["N", 0.0, 0.5, 0.3949], ["N", 0.1667, 0.8333, 0.3949], ["N", 0.0, 0.0, 0.3949], ["N", 0.1667, 0.3333, 0.3949], ["N", 0.3333, 0.6667, 0.3949], ["N", 0.3333, 0.1667, 0.3949], ["N", 0.5, 0.5, 0.3949], ["N", 0.6667, 0.8333, 0.3949], ["N", 0.5, 0.0, 0.3949], ["N", 0.6667, 0.3333, 0.3949], ["N", 0.8333, 0.6667, 0.3949], ["N", 0.8333, 0.1667, 0.3949], ["Ga", 0.0, 0.5, 0.3555], ["Ga", 0.1667, 0.8333, 0.3555], ["Ga", 0.0, 0.0, 0.3555], ["Ga", 0.1667, 0.3333, 0.3555], ["Ga", 0.3333, 0.6667, 0.3555], ["Ga", 0.3333, 0.1667, 0.3555], ["Ga", 0.5, 0.5, 0.3555], ["Ga", 0.6667, 0.8333, 0.3555], ["Ga", 0.5, 0.0, 0.3555], ["Ga", 0.6667, 0.3333, 0.3555], ["Ga", 0.8333, 0.6667, 0.3555], ["Ga", 0.8333, 0.1667, 0.3555], ["N", 0.1667, 0.6667, 0.3426], ["N", 0.3333, 1.0, 0.3426], ["N", 0.1667, 0.1667, 0.3426], ["N", 0.3333, 0.5, 0.3426], ["N", 0.5, 0.8333, 0.3426], ["N", 0.5, 0.3333, 0.3426], ["N", 0.6667, 0.6667, 0.3426], ["N", 0.8333, 1.0, 0.3426], ["N", 0.6667, 0.1667, 0.3426], ["N", 0.8333, 0.5, 0.3426], ["N", 0.0, 0.8333, 0.3426], ["N", 1.0, 0.3333, 0.3426], ["H", 0.3333, 1.0, 0.3221], ["H", 0.1667, 0.1667, 0.3221], ["H", 0.3333, 0.5, 0.3221], ["H", 0.5, 0.8333, 0.3221], ["H", 0.6667, 0.6667, 0.3221], ["H", 0.6667, 0.1667, 0.3221], ["H", 0.8333, 0.5, 0.3221], ["H", 0.0, 0.8333, 0.3221], ["H", 1.0, 0.3333, 0.3221], ["Ga", 0.0022, 0.4982, 0.0002], ["Ga", 0.1695, 0.8353, 0.9989], ["Ga", 0.0026, 0.0006, 0.9999], ["Ga", 0.172, 0.3338, 0.9989], ["Ga", 0.3363, 0.6687, 0.9996], ["Ga", 0.3354, 0.1698, 0.0071], ["Ga", 0.4985, 0.5036, 0.0002], ["Ga", 0.6657, 0.8307, 0.0001], ["Ga", 0.502, 0.0003, 0.9997], ["Ga", 0.6727, 0.3347, 0.9958], ["Ga", 0.8335, 0.6645, 0.999], ["Ga", 0.8352, 0.1648, 0.0012], ["N", 0.1689, 0.668, 0.0124], ["N", 0.3365, 0.0019, 0.013], ["N", 0.1662, 0.1641, 0.0139], ["N", 0.3347, 0.503, 0.0134], ["N", 0.501, 0.8347, 0.0131], ["N", 0.505, 0.3368, 0.0114], ["N", 0.6681, 0.6659, 0.0132], ["N", 0.8355, 0.998, 0.0129], ["N", 0.6681, 0.1686, 0.0121], ["N", 0.8339, 0.4977, 0.0122], ["N", 0.0016, 0.8339, 0.0125], ["N", 0.0017, 0.3318, 0.0128], ["Ga", 0.1671, 0.6666, 0.0519], ["Ga", 0.3335, 0.998, 0.0529], ["Ga", 0.1646, 0.1664, 0.0533], ["Ga", 0.3334, 0.5006, 0.0522], ["Ga", 0.5001, 0.833, 0.0522], ["Ga", 0.5036, 0.3363, 0.0524], ["Ga", 0.6676, 0.6671, 0.0522], ["Ga", 0.8335, 0.9994, 0.0523], ["Ga", 0.667, 0.1677, 0.0517], ["Ga", 0.8333, 0.4997, 0.0516], ["Ga", 0.9999, 0.833, 0.0518], ["Ga", 0.0004, 0.3335, 0.0521], ["N", 0.0, 0.5, 0.0651], ["N", 0.1667, 0.8333, 0.0651], ["N", 0.0, 0.0, 0.0651], ["N", 0.1667, 0.3333, 0.0651], ["N", 0.3333, 0.6667, 0.0651], ["N", 0.3333, 0.1667, 0.0651], ["N", 0.5, 0.5, 0.0651], ["N", 0.6667, 0.8333, 0.0651], ["N", 0.5, 0.0, 0.0651], ["N", 0.6667, 0.3333, 0.0651], ["N", 0.8333, 0.6667, 0.0651], ["N", 0.8333, 0.1667, 0.0651], ["Ga", 0.0, 0.5, 0.1045], ["Ga", 0.1667, 0.8333, 0.1045], ["Ga", 0.0, 0.0, 0.1045], ["Ga", 0.1667, 0.3333, 0.1045], ["Ga", 0.3333, 0.6667, 0.1045], ["Ga", 0.3333, 0.1667, 0.1045], ["Ga", 0.5, 0.5, 0.1045], ["Ga", 0.6667, 0.8333, 0.1045], ["Ga", 0.5, 0.0, 0.1045], ["Ga", 0.6667, 0.3333, 0.1045], ["Ga", 0.8333, 0.6667, 0.1045], ["Ga", 0.8333, 0.1667, 0.1045], ["N", 0.1667, 0.6667, 0.1174], ["N", 0.3333, 1.0, 0.1174], ["N", 0.1667, 0.1667, 0.1174], ["N", 0.3333, 0.5, 0.1174], ["N", 0.5, 0.8333, 0.1174], ["N", 0.5, 0.3333, 0.1174], ["N", 0.6667, 0.6667, 0.1174], ["N", 0.8333, 1.0, 0.1174], ["N", 0.6667, 0.1667, 0.1174], ["N", 0.8333, 0.5, 0.1174], ["N", 0.0, 0.8333, 0.1174], ["N", 1.0, 0.3333, 0.1174], ["Ga", 0.1667, 0.6667, 0.1568], ["Ga", 0.3333, 1.0, 0.1568], ["Ga", 0.1667, 0.1667, 0.1568], ["Ga", 0.3333, 0.5, 0.1568], ["Ga", 0.5, 0.8333, 0.1568], ["Ga", 0.5, 0.3333, 0.1568], ["Ga", 0.6667, 0.6667, 0.1568], ["Ga", 0.8333, 1.0, 0.1568], ["Ga", 0.6667, 0.1667, 0.1568], ["Ga", 0.8333, 0.5, 0.1568], ["Ga", 0.0, 0.8333, 0.1568], ["Ga", 1.0, 0.3333, 0.1568], ["N", 0.0, 0.5, 0.1696], ["N", 0.1667, 0.8333, 0.1696], ["N", 0.0, 0.0, 0.1696], ["N", 0.1667, 0.3333, 0.1696], ["N", 0.3333, 0.6667, 0.1696], ["N", 0.3333, 0.1667, 0.1696], ["N", 0.5, 0.5, 0.1696], ["N", 0.6667, 0.8333, 0.1696], ["N", 0.5, 0.0, 0.1696], ["N", 0.6667, 0.3333, 0.1696], ["N", 0.8333, 0.6667, 0.1696], ["N", 0.8333, 0.1667, 0.1696], ["Ga", 0.0, 0.5, 0.209], ["Ga", 0.1667, 0.8333, 0.209], ["Ga", 0.0, 0.0, 0.209], ["Ga", 0.1667, 0.3333, 0.209], ["Ga", 0.3333, 0.6667, 0.209], ["Ga", 0.3333, 0.1667, 0.209], ["Ga", 0.5, 0.5, 0.209], ["Ga", 0.6667, 0.8333, 0.209], ["Ga", 0.5, 0.0, 0.209], ["Ga", 0.6667, 0.3333, 0.209], ["Ga", 0.8333, 0.6667, 0.209], ["Ga", 0.8333, 0.1667, 0.209], ["N", 0.1667, 0.6667, 0.2219], ["N", 0.3333, 1.0, 0.2219], ["N", 0.1667, 0.1667, 0.2219], ["N", 0.3333, 0.5, 0.2219], ["N", 0.5, 0.8333, 0.2219], ["N", 0.5, 0.3333, 0.2219], ["N", 0.6667, 0.6667, 0.2219], ["N", 0.8333, 1.0, 0.2219], ["N", 0.6667, 0.1667, 0.2219], ["N", 0.8333, 0.5, 0.2219], ["N", 0.0, 0.8333, 0.2219], ["N", 1.0, 0.3333, 0.2219], ["H", 0.3333, 1.0, 0.2424], ["H", 0.1667, 0.1667, 0.2424], ["H", 0.3333, 0.5, 0.2424], ["H", 0.5, 0.8333, 0.2424], ["H", 0.6667, 0.6667, 0.2424], ["H", 0.6667, 0.1667, 0.2424], ["H", 0.8333, 0.5, 0.2424], ["H", 0.0, 0.8333, 0.2424], ["H", 1.0, 0.3333, 0.2424], ["Zn", 0.5259, 0.8579, 0.7332], ["O", 0.0085, 0.0092, 0.9602], ["N", 0.1498, 0.1555, 0.646], ["Zn", 0.1958, 0.7737, 0.8658], ["O", 0.3332, 0.5534, 0.9144], ["O", 0.8425, 0.6687, 0.803], ["N", 0.6818, 0.9165, 0.7552], ["Zn", 0.7823, 0.9301, 0.6801], ["O", 0.6333, 0.7325, 0.6858], ["N", 0.4033, 0.2512, 0.8135], ["Zn", 0.7328, 0.2388, 0.8283], ["O", 0.9947, 0.5096, 0.6038], ["Zn", 0.8753, 0.6056, 0.8566], ["O", 0.0661, 0.85, 0.6489], ["Zn", 0.4895, 0.4214, 0.8307], ["Zn", 0.1524, 0.5106, 0.6227], ["Ta", 0.6672, 0.9959, 0.6256], ["N", 0.6752, 0.3373, 0.9565], ["Zn", 0.3698, 0.6059, 0.839], ["Zn", 0.7527, 0.7044, 0.7096], ["Zn", 0.3877, 0.1757, 0.7212], ["O", 0.3403, 0.747, 0.7549], ["N", 0.1949, 0.3281, 0.9626], ["Zn", 0.3759, 0.7745, 0.672], ["Zn", 0.1764, 0.0064, 0.9477], ["Zn", 0.0083, 0.4222, 0.8482], ["N", 0.2018, 0.6227, 0.6572], ["Zn", 0.2975, 0.279, 0.7843], ["Zn", 0.1256, 0.4582, 0.7908], ["Ta", 0.6529, 0.9923, 0.9442], ["O", 0.3386, 0.1188, 0.9239], ["Zn", 0.1501, 0.3249, 0.7358], ["O", 0.0829, 0.7297, 0.7099], ["Zn", 0.7347, 0.7768, 0.766], ["N", 0.3196, 0.8586, 0.9027], ["O", 0.5082, 0.9936, 0.6], ["N", 0.7359, 0.5467, 0.7259], ["O", 0.0094, 0.5013, 0.9621], ["Zn", 0.1603, 0.4193, 0.8943], ["Zn", 0.5839, 0.4549, 0.7522], ["O", 0.001, 0.0811, 0.8646], ["O", 0.3183, 0.1669, 0.5999], ["Zn", 0.5257, 0.2055, 0.7959], ["O", 0.5511, 0.2198, 0.7001], ["N", 0.824, 0.144, 0.6021], ["O", 0.3468, 0.6731, 0.9613], ["N", 0.5935, 0.0844, 0.8075], ["Zn", 0.4695, 0.833, 0.8848], ["N", 0.8325, 0.7467, 0.862], ["Zn", 0.3205, 0.34, 0.6206], ["Ta", 0.4941, 0.6479, 0.9366], ["Zn", 0.8324, 0.8302, 0.9536], ["N", 0.6641, 0.3251, 0.6044], ["Zn", 0.009, 0.6746, 0.9535], ["Zn", 0.2815, 0.781, 0.7902], ["O", 0.912, 0.8916, 0.7021], ["Zn", 0.506, 0.9526, 0.8359], ["O", 0.1852, 0.8522, 0.6028], ["O", 0.2133, 0.8998, 0.7994], ["Zn", 0.8467, 0.329, 0.9414], ["N", 0.1336, 0.3294, 0.6986], ["O", 0.5669, 0.6047, 0.7701], ["O", 0.2363, 0.4112, 0.7685], ["Zn", 0.4001, 0.6117, 0.7712], ["O", 0.5597, 0.8339, 0.9175], ["N", 0.4402, 0.8883, 0.7028], ["N", 0.366, 0.0731, 0.6465], ["O", 0.1966, 0.0611, 0.7079], ["O", 0.3794, 0.4918, 0.6488], ["Zn", 0.2679, 0.7971, 0.7231], ["O", 0.9792, 0.3018, 0.646], ["Zn", 0.4782, 0.6529, 0.6187], ["Zn", 0.8199, 0.0656, 0.7345], ["Ta", 0.3444, 0.0303, 0.8899], ["O", 0.365, 0.7766, 0.8505], ["Zn", 0.122, 0.2302, 0.8423], ["Ta", 0.8434, 0.4992, 0.7965], ["O", 0.688, 0.3773, 0.777], ["O", 0.6142, 0.607, 0.9154], ["O", 0.8262, 0.143, 0.963], ["Zn", 0.233, 0.4761, 0.6735], ["Zn", 0.6685, 0.9892, 0.7887], ["N", 0.838, 0.6669, 0.9604], ["Zn", 0.646, 0.6469, 0.8777], ["Zn", 0.0334, 0.9983, 0.733], ["N", 0.6631, 0.8318, 0.9614], ["O", 0.0149, 0.0135, 0.6017], ["O", 0.7861, 0.0968, 0.6983], ["O", 0.6403, 0.9557, 0.8631], ["Zn", 0.5138, 0.1744, 0.9442], ["O", 0.9978, 0.607, 0.77], ["O", 0.508, 0.5267, 0.963], ["O", 0.0378, 0.5952, 0.8615], ["O", 0.8962, 0.4314, 0.695], ["Zn", 0.6712, 0.4922, 0.6187], ["Zn", 0.4996, 0.2383, 0.6634], ["Zn", 0.0019, 0.6931, 0.6184], ["O", 0.7924, 0.9353, 0.8113], ["O", 0.9562, 0.4079, 0.8069], ["Zn", 0.3264, 0.8323, 0.9427], ["Ta", 0.9891, 0.1586, 0.6266], ["Zn", 0.2552, 0.0618, 0.825], ["Zn", 0.7033, 0.1413, 0.8804], ["O", 0.5171, 0.1257, 0.8729], ["Zn", 0.1737, 0.4792, 0.9488], ["N", 0.8268, 0.6729, 0.6062], ["Zn", 0.0302, 0.8004, 0.7858], ["Zn", 0.5534, 0.5625, 0.6678], ["Zn", 0.5916, 0.0663, 0.6897], ["O", 0.7062, 0.1362, 0.9178], ["Zn", 0.8251, 0.0249, 0.8487], ["O", 0.6525, 0.8275, 0.6008], ["O", 0.651, 0.1114, 0.6507], ["Zn", 0.0711, 0.8743, 0.6875], ["Zn", 0.6718, 0.5066, 0.9466], ["Zn", 0.9395, 0.2841, 0.6873], ["O", 0.9422, 0.877, 0.764], ["N", 0.5404, 0.5972, 0.8434], ["N", 0.503, 0.9999, 0.9609], ["O", 0.4035, 0.2822, 0.7513], ["Zn", 0.731, 0.7383, 0.8274], ["O", 0.3166, 0.6516, 0.6002], ["O", 0.0022, 0.1424, 0.7507], ["O", 0.4949, 0.4944, 0.6021], ["N", 0.8277, 0.9854, 0.6427], ["O", 0.7643, 0.4331, 0.8323], ["O", 0.1266, 0.1522, 0.8078], ["N", 0.2037, 0.9665, 0.8614], ["O", 0.1465, 0.328, 0.6027], ["Zn", 0.0068, 0.9114, 0.8656], ["O", 0.2955, 0.6232, 0.8036], ["Zn", 0.8297, 0.321, 0.616], ["Zn", 0.0538, 0.5869, 0.6806], ["Zn", 0.0224, 0.1976, 0.9473], ["Zn", 0.9257, 0.6015, 0.734], ["Zn", 0.1616, 0.1854, 0.6843], ["Zn", 0.7133, 0.4162, 0.6974], ["Zn", 0.4987, 0.159, 0.615], ["Ta", 0.1967, 0.0213, 0.6294], ["O", 0.4962, 0.8231, 0.64], ["Zn", 0.9619, 0.0384, 0.7878], ["O", 0.8539, 0.234, 0.8546], ["N", 0.1779, 0.8444, 0.9608], ["O", 0.6215, 0.4371, 0.66], ["O", 0.015, 0.3397, 0.9203], ["Zn", 0.3399, 0.8244, 0.6172], ["O", 0.1864, 0.4184, 0.8556], ["Zn", 0.8305, 0.8383, 0.6185]]}, "structure_after_r2scan": {"lattice_angstrom": [[9.567, 5.524, 0.0], [-9.567, 5.524, 0.0], [0.0, 0.0, 49.703]], "sites_fractional": [["Ga", 0.9968, 0.5022, 0.5652], ["Ga", 0.169, 0.8374, 0.5646], ["Ga", 0.0011, 0.0016, 0.5638], ["Ga", 0.1627, 0.3332, 0.5645], ["Ga", 0.3303, 0.6638, 0.5629], ["Ga", 0.3311, 0.1682, 0.563], ["Ga", 0.4992, 0.4979, 0.5647], ["Ga", 0.6643, 0.831, 0.5635], ["Ga", 0.5016, 0.9992, 0.5629], ["Ga", 0.6664, 0.3323, 0.5666], ["Ga", 0.8305, 0.6669, 0.5676], ["Ga", 0.8302, 0.1624, 0.5642], ["N", 0.1643, 0.6682, 0.5519], ["N", 0.3344, 0.0015, 0.5515], ["N", 0.1648, 0.1688, 0.5509], ["N", 0.3314, 0.497, 0.5516], ["N", 0.4976, 0.8308, 0.5508], ["N", 0.5004, 0.3328, 0.5517], ["N", 0.6655, 0.6648, 0.5519], ["N", 0.8326, 0.9971, 0.5511], ["N", 0.6664, 0.1669, 0.5512], ["N", 0.8311, 0.5017, 0.5525], ["N", 0.9999, 0.833, 0.5526], ["N", 0.9969, 0.3347, 0.5521], ["Ga", 0.1657, 0.6667, 0.5124], ["Ga", 0.3334, 0.0, 0.5121], ["Ga", 0.1663, 0.1672, 0.512], ["Ga", 0.3334, 0.4991, 0.5123], ["Ga", 0.5, 0.8331, 0.5119], ["Ga", 0.501, 0.3337, 0.5126], ["Ga", 0.6672, 0.6662, 0.5127], ["Ga", 0.8333, 0.9997, 0.5121], ["Ga", 0.667, 0.1676, 0.5123], ["Ga", 0.8327, 0.5004, 0.5132], ["Ga", 0.9992, 0.8324, 0.5129], ["Ga", 0.9996, 0.3338, 0.5126], ["N", 0.0, 0.5, 0.4994], ["N", 0.1667, 0.8333, 0.4994], ["N", 0.0, 0.0, 0.4994], ["N", 0.1667, 0.3333, 0.4994], ["N", 0.3333, 0.6667, 0.4994], ["N", 0.3333, 0.1667, 0.4994], ["N", 0.5, 0.5, 0.4994], ["N", 0.6667, 0.8333, 0.4994], ["N", 0.5, 0.0, 0.4994], ["N", 0.6667, 0.3333, 0.4994], ["N", 0.8333, 0.6667, 0.4994], ["N", 0.8333, 0.1667, 0.4994], ["Ga", 0.0, 0.5, 0.46], ["Ga", 0.1667, 0.8333, 0.46], ["Ga", 0.0, 0.0, 0.46], ["Ga", 0.1667, 0.3333, 0.46], ["Ga", 0.3333, 0.6667, 0.46], ["Ga", 0.3333, 0.1667, 0.46], ["Ga", 0.5, 0.5, 0.46], ["Ga", 0.6667, 0.8333, 0.46], ["Ga", 0.5, 0.0, 0.46], ["Ga", 0.6667, 0.3333, 0.46], ["Ga", 0.8333, 0.6667, 0.46], ["Ga", 0.8333, 0.1667, 0.46], ["N", 0.1667, 0.6667, 0.4471], ["N", 0.3333, 1.0, 0.4471], ["N", 0.1667, 0.1667, 0.4471], ["N", 0.3333, 0.5, 0.4471], ["N", 0.5, 0.8333, 0.4471], ["N", 0.5, 0.3333, 0.4471], ["N", 0.6667, 0.6667, 0.4471], ["N", 0.8333, 1.0, 0.4471], ["N", 0.6667, 0.1667, 0.4471], ["N", 0.8333, 0.5, 0.4471], ["N", 0.0, 0.8333, 0.4471], ["N", 1.0, 0.3333, 0.4471], ["Ga", 0.1667, 0.6667, 0.4077], ["Ga", 0.3333, 1.0, 0.4077], ["Ga", 0.1667, 0.1667, 0.4077], ["Ga", 0.3333, 0.5, 0.4077], ["Ga", 0.5, 0.8333, 0.4077], ["Ga", 0.5, 0.3333, 0.4077], ["Ga", 0.6667, 0.6667, 0.4077], ["Ga", 0.8333, 1.0, 0.4077], ["Ga", 0.6667, 0.1667, 0.4077], ["Ga", 0.8333, 0.5, 0.4077], ["Ga", 0.0, 0.8333, 0.4077], ["Ga", 1.0, 0.3333, 0.4077], ["N", 0.0, 0.5, 0.3949], ["N", 0.1667, 0.8333, 0.3949], ["N", 0.0, 0.0, 0.3949], ["N", 0.1667, 0.3333, 0.3949], ["N", 0.3333, 0.6667, 0.3949], ["N", 0.3333, 0.1667, 0.3949], ["N", 0.5, 0.5, 0.3949], ["N", 0.6667, 0.8333, 0.3949], ["N", 0.5, 0.0, 0.3949], ["N", 0.6667, 0.3333, 0.3949], ["N", 0.8333, 0.6667, 0.3949], ["N", 0.8333, 0.1667, 0.3949], ["Ga", 0.0, 0.5, 0.3555], ["Ga", 0.1667, 0.8333, 0.3555], ["Ga", 0.0, 0.0, 0.3555], ["Ga", 0.1667, 0.3333, 0.3555], ["Ga", 0.3333, 0.6667, 0.3555], ["Ga", 0.3333, 0.1667, 0.3555], ["Ga", 0.5, 0.5, 0.3555], ["Ga", 0.6667, 0.8333, 0.3555], ["Ga", 0.5, 0.0, 0.3555], ["Ga", 0.6667, 0.3333, 0.3555], ["Ga", 0.8333, 0.6667, 0.3555], ["Ga", 0.8333, 0.1667, 0.3555], ["N", 0.1667, 0.6667, 0.3426], ["N", 0.3333, 1.0, 0.3426], ["N", 0.1667, 0.1667, 0.3426], ["N", 0.3333, 0.5, 0.3426], ["N", 0.5, 0.8333, 0.3426], ["N", 0.5, 0.3333, 0.3426], ["N", 0.6667, 0.6667, 0.3426], ["N", 0.8333, 1.0, 0.3426], ["N", 0.6667, 0.1667, 0.3426], ["N", 0.8333, 0.5, 0.3426], ["N", 0.0, 0.8333, 0.3426], ["N", 1.0, 0.3333, 0.3426], ["H", 0.3333, 1.0, 0.3221], ["H", 0.1667, 0.1667, 0.3221], ["H", 0.3333, 0.5, 0.3221], ["H", 0.5, 0.8333, 0.3221], ["H", 0.6667, 0.6667, 0.3221], ["H", 0.6667, 0.1667, 0.3221], ["H", 0.8333, 0.5, 0.3221], ["H", 0.0, 0.8333, 0.3221], ["H", 1.0, 0.3333, 0.3221], ["Ga", 0.0022, 0.4983, 0.0002], ["Ga", 0.1685, 0.8345, 0.999], ["Ga", 0.0016, 0.0001, 0.9997], ["Ga", 0.1714, 0.3326, 0.9988], ["Ga", 0.3362, 0.6681, 0.9998], ["Ga", 0.3349, 0.1697, 0.0064], ["Ga", 0.4985, 0.504, 0.0002], ["Ga", 0.6654, 0.8307, 0.9999], ["Ga", 0.5018, 0.9998, 0.9997], ["Ga", 0.6727, 0.3349, 0.9958], ["Ga", 0.833, 0.6645, 0.9989], ["Ga", 0.8342, 0.1642, 0.0011], ["N", 0.1691, 0.6678, 0.0126], ["N", 0.3364, 0.0017, 0.0129], ["N", 0.1658, 0.1633, 0.014], ["N", 0.3341, 0.5022, 0.0135], ["N", 0.5009, 0.8345, 0.0132], ["N", 0.505, 0.3369, 0.0115], ["N", 0.6681, 0.6663, 0.0133], ["N", 0.8351, 0.998, 0.013], ["N", 0.6678, 0.1684, 0.0122], ["N", 0.834, 0.4979, 0.0123], ["N", 0.0011, 0.8338, 0.0126], ["N", 0.0008, 0.3314, 0.0128], ["Ga", 0.1671, 0.6666, 0.0518], ["Ga", 0.3335, 0.9983, 0.0527], ["Ga", 0.1646, 0.1662, 0.0531], ["Ga", 0.3333, 0.5006, 0.0522], ["Ga", 0.5001, 0.833, 0.0522], ["Ga", 0.5034, 0.3361, 0.0522], ["Ga", 0.6676, 0.6672, 0.0521], ["Ga", 0.8334, 0.9994, 0.0522], ["Ga", 0.6669, 0.1677, 0.0516], ["Ga", 0.8333, 0.4997, 0.0515], ["Ga", 0.9997, 0.8331, 0.0517], ["Ga", 0.0002, 0.3335, 0.052], ["N", 0.0, 0.5, 0.0651], ["N", 0.1667, 0.8333, 0.0651], ["N", 0.0, 0.0, 0.0651], ["N", 0.1667, 0.3333, 0.0651], ["N", 0.3333, 0.6667, 0.0651], ["N", 0.3333, 0.1667, 0.0651], ["N", 0.5, 0.5, 0.0651], ["N", 0.6667, 0.8333, 0.0651], ["N", 0.5, 0.0, 0.0651], ["N", 0.6667, 0.3333, 0.0651], ["N", 0.8333, 0.6667, 0.0651], ["N", 0.8333, 0.1667, 0.0651], ["Ga", 0.0, 0.5, 0.1045], ["Ga", 0.1667, 0.8333, 0.1045], ["Ga", 0.0, 0.0, 0.1045], ["Ga", 0.1667, 0.3333, 0.1045], ["Ga", 0.3333, 0.6667, 0.1045], ["Ga", 0.3333, 0.1667, 0.1045], ["Ga", 0.5, 0.5, 0.1045], ["Ga", 0.6667, 0.8333, 0.1045], ["Ga", 0.5, 0.0, 0.1045], ["Ga", 0.6667, 0.3333, 0.1045], ["Ga", 0.8333, 0.6667, 0.1045], ["Ga", 0.8333, 0.1667, 0.1045], ["N", 0.1667, 0.6667, 0.1174], ["N", 0.3333, 1.0, 0.1174], ["N", 0.1667, 0.1667, 0.1174], ["N", 0.3333, 0.5, 0.1174], ["N", 0.5, 0.8333, 0.1174], ["N", 0.5, 0.3333, 0.1174], ["N", 0.6667, 0.6667, 0.1174], ["N", 0.8333, 1.0, 0.1174], ["N", 0.6667, 0.1667, 0.1174], ["N", 0.8333, 0.5, 0.1174], ["N", 0.0, 0.8333, 0.1174], ["N", 1.0, 0.3333, 0.1174], ["Ga", 0.1667, 0.6667, 0.1568], ["Ga", 0.3333, 1.0, 0.1568], ["Ga", 0.1667, 0.1667, 0.1568], ["Ga", 0.3333, 0.5, 0.1568], ["Ga", 0.5, 0.8333, 0.1568], ["Ga", 0.5, 0.3333, 0.1568], ["Ga", 0.6667, 0.6667, 0.1568], ["Ga", 0.8333, 1.0, 0.1568], ["Ga", 0.6667, 0.1667, 0.1568], ["Ga", 0.8333, 0.5, 0.1568], ["Ga", 0.0, 0.8333, 0.1568], ["Ga", 1.0, 0.3333, 0.1568], ["N", 0.0, 0.5, 0.1696], ["N", 0.1667, 0.8333, 0.1696], ["N", 0.0, 0.0, 0.1696], ["N", 0.1667, 0.3333, 0.1696], ["N", 0.3333, 0.6667, 0.1696], ["N", 0.3333, 0.1667, 0.1696], ["N", 0.5, 0.5, 0.1696], ["N", 0.6667, 0.8333, 0.1696], ["N", 0.5, 0.0, 0.1696], ["N", 0.6667, 0.3333, 0.1696], ["N", 0.8333, 0.6667, 0.1696], ["N", 0.8333, 0.1667, 0.1696], ["Ga", 0.0, 0.5, 0.209], ["Ga", 0.1667, 0.8333, 0.209], ["Ga", 0.0, 0.0, 0.209], ["Ga", 0.1667, 0.3333, 0.209], ["Ga", 0.3333, 0.6667, 0.209], ["Ga", 0.3333, 0.1667, 0.209], ["Ga", 0.5, 0.5, 0.209], ["Ga", 0.6667, 0.8333, 0.209], ["Ga", 0.5, 0.0, 0.209], ["Ga", 0.6667, 0.3333, 0.209], ["Ga", 0.8333, 0.6667, 0.209], ["Ga", 0.8333, 0.1667, 0.209], ["N", 0.1667, 0.6667, 0.2219], ["N", 0.3333, 1.0, 0.2219], ["N", 0.1667, 0.1667, 0.2219], ["N", 0.3333, 0.5, 0.2219], ["N", 0.5, 0.8333, 0.2219], ["N", 0.5, 0.3333, 0.2219], ["N", 0.6667, 0.6667, 0.2219], ["N", 0.8333, 1.0, 0.2219], ["N", 0.6667, 0.1667, 0.2219], ["N", 0.8333, 0.5, 0.2219], ["N", 0.0, 0.8333, 0.2219], ["N", 1.0, 0.3333, 0.2219], ["H", 0.3333, 1.0, 0.2424], ["H", 0.1667, 0.1667, 0.2424], ["H", 0.3333, 0.5, 0.2424], ["H", 0.5, 0.8333, 0.2424], ["H", 0.6667, 0.6667, 0.2424], ["H", 0.6667, 0.1667, 0.2424], ["H", 0.8333, 0.5, 0.2424], ["H", 0.0, 0.8333, 0.2424], ["H", 1.0, 0.3333, 0.2424], ["Zn", 0.523, 0.8594, 0.7329], ["O", 0.0045, 0.007, 0.9603], ["N", 0.1527, 0.1598, 0.6456], ["Zn", 0.1949, 0.7654, 0.8672], ["O", 0.3265, 0.5522, 0.9154], ["O", 0.8502, 0.6748, 0.8052], ["N", 0.6796, 0.9213, 0.7551], ["Zn", 0.7803, 0.9349, 0.6809], ["O", 0.6293, 0.7386, 0.6879], ["N", 0.3871, 0.2362, 0.814], ["Zn", 0.7168, 0.239, 0.8279], ["O", 0.9956, 0.5115, 0.6034], ["Zn", 0.8711, 0.6036, 0.8579], ["O", 0.0681, 0.8545, 0.6498], ["Zn", 0.4755, 0.4084, 0.8312], ["Zn", 0.1515, 0.5077, 0.6217], ["Ta", 0.6655, 0.9939, 0.6256], ["N", 0.6747, 0.3358, 0.9565], ["Zn", 0.365, 0.6003, 0.8383], ["Zn", 0.7495, 0.71, 0.7113], ["Zn", 0.3904, 0.1707, 0.7223], ["O", 0.3348, 0.737, 0.7539], ["N", 0.192, 0.3238, 0.9625], ["Zn", 0.3767, 0.7807, 0.6723], ["Zn", 0.1722, 0.0054, 0.9481], ["Zn", 0.0019, 0.4236, 0.8475], ["N", 0.2025, 0.637, 0.6549], ["Zn", 0.2982, 0.2801, 0.7844], ["Zn", 0.1288, 0.4082, 0.7938], ["Ta", 0.6513, 0.9907, 0.9436], ["O", 0.3341, 0.1164, 0.9245], ["Zn", 0.148, 0.3327, 0.7337], ["O", 0.0804, 0.733, 0.7095], ["Zn", 0.7362, 0.7905, 0.7696], ["N", 0.3263, 0.8593, 0.9033], ["O", 0.5049, 0.9889, 0.6006], ["N", 0.741, 0.5521, 0.7264], ["O", 0.0097, 0.5013, 0.9623], ["Zn", 0.1526, 0.4268, 0.8946], ["Zn", 0.5966, 0.4607, 0.7541], ["O", 0.9954, 0.0727, 0.8625], ["O", 0.3182, 0.1644, 0.6002], ["Zn", 0.5105, 0.2029, 0.789], ["O", 0.5523, 0.2281, 0.6998], ["N", 0.822, 0.1411, 0.602], ["O", 0.3468, 0.6723, 0.9618], ["N", 0.579, 0.0876, 0.8067], ["Zn", 0.4725, 0.8339, 0.884], ["N", 0.826, 0.7447, 0.8635], ["Zn", 0.3193, 0.3401, 0.6211], ["Ta", 0.4917, 0.6463, 0.9364], ["Zn", 0.8293, 0.8275, 0.9527], ["N", 0.6659, 0.326, 0.6049], ["Zn", 0.0072, 0.6732, 0.9532], ["Zn", 0.2402, 0.7377, 0.788], ["O", 0.9117, 0.8978, 0.703], ["Zn", 0.4968, 0.9429, 0.8332], ["O", 0.1849, 0.8532, 0.6032], ["O", 0.2137, 0.886, 0.8017], ["Zn", 0.845, 0.3301, 0.9411], ["N", 0.1269, 0.3372, 0.6968], ["O", 0.573, 0.6092, 0.7708], ["O", 0.2556, 0.4074, 0.7644], ["Zn", 0.3998, 0.6087, 0.7704], ["O", 0.5625, 0.8298, 0.917], ["N", 0.4368, 0.8954, 0.7033], ["N", 0.3686, 0.0753, 0.6475], ["O", 0.198, 0.0727, 0.7091], ["O", 0.3771, 0.4951, 0.6489], ["Zn", 0.263, 0.7918, 0.723], ["O", 0.9806, 0.3051, 0.6443], ["Zn", 0.4789, 0.6522, 0.6186], ["Zn", 0.8143, 0.0725, 0.734], ["Ta", 0.3442, 0.0292, 0.8908], ["O", 0.3612, 0.7717, 0.8499], ["Zn", 0.1136, 0.2343, 0.8438], ["Ta", 0.8563, 0.5065, 0.7973], ["O", 0.7032, 0.3851, 0.7776], ["O", 0.6057, 0.5963, 0.9154], ["O", 0.8217, 0.14, 0.9631], ["Zn", 0.2279, 0.486, 0.672], ["Zn", 0.6565, 0.9968, 0.7872], ["N", 0.8353, 0.6645, 0.9604], ["Zn", 0.6368, 0.6358, 0.8777], ["Zn", 0.0308, 0.0073, 0.7337], ["N", 0.6614, 0.8313, 0.9615], ["O", 0.0145, 0.0163, 0.6013], ["O", 0.7815, 0.1026, 0.698], ["O", 0.6345, 0.9559, 0.8613], ["Zn", 0.512, 0.1719, 0.9442], ["O", 0.0116, 0.6303, 0.7711], ["O", 0.5069, 0.5275, 0.9634], ["O", 0.0307, 0.5886, 0.8658], ["O", 0.8881, 0.4346, 0.6875], ["Zn", 0.6724, 0.494, 0.6192], ["Zn", 0.4966, 0.2475, 0.6635], ["Zn", 0.0035, 0.6926, 0.6188], ["O", 0.7865, 0.9319, 0.8099], ["O", 0.9701, 0.4218, 0.8066], ["Zn", 0.3247, 0.8312, 0.9429], ["Ta", 0.9876, 0.1548, 0.6263], ["Zn", 0.2781, 0.0461, 0.8272], ["Zn", 0.7004, 0.1406, 0.8792], ["O", 0.5165, 0.1349, 0.8747], ["Zn", 0.174, 0.478, 0.9489], ["N", 0.8292, 0.6743, 0.6065], ["Zn", 0.0317, 0.8173, 0.7886], ["Zn", 0.5503, 0.5725, 0.6683], ["Zn", 0.5879, 0.0721, 0.6892], ["O", 0.7044, 0.1299, 0.9167], ["Zn", 0.819, 0.0211, 0.8468], ["O", 0.6528, 0.8262, 0.6008], ["O", 0.6503, 0.1113, 0.6503], ["Zn", 0.0726, 0.8839, 0.6884], ["Zn", 0.6683, 0.5041, 0.9461], ["Zn", 0.9323, 0.2867, 0.6849], ["O", 0.9489, 0.8963, 0.7664], ["N", 0.5351, 0.5882, 0.8433], ["N", 0.5028, 0.9991, 0.9609], ["O", 0.4323, 0.2602, 0.7564], ["Zn", 0.728, 0.7305, 0.8277], ["O", 0.3187, 0.652, 0.6001], ["O", 0.9974, 0.1538, 0.7496], ["O", 0.4937, 0.4927, 0.6022], ["N", 0.8284, 0.9856, 0.6433], ["O", 0.7702, 0.4381, 0.8327], ["O", 0.1047, 0.2224, 0.8051], ["N", 0.2019, 0.9586, 0.8626], ["O", 0.1485, 0.3292, 0.6024], ["Zn", 0.0053, 0.9056, 0.8654], ["O", 0.284, 0.5991, 0.8028], ["Zn", 0.8316, 0.3212, 0.6171], ["Zn", 0.0504, 0.5982, 0.6782], ["Zn", 0.0175, 0.1967, 0.9474], ["Zn", 0.9311, 0.6233, 0.7361], ["Zn", 0.1614, 0.1938, 0.6839], ["Zn", 0.7163, 0.4259, 0.6969], ["Zn", 0.5031, 0.1581, 0.6162], ["Ta", 0.2008, 0.0229, 0.6299], ["O", 0.5, 0.8212, 0.6409], ["Zn", 0.9568, 0.06, 0.7875], ["O", 0.8467, 0.2321, 0.8526], ["N", 0.176, 0.8439, 0.961], ["O", 0.6167, 0.4457, 0.6603], ["O", 0.0085, 0.3388, 0.9207], ["Zn", 0.3328, 0.8155, 0.6192], ["O", 0.1819, 0.4231, 0.8569], ["Zn", 0.8317, 0.839, 0.6189]]}, "definitions": "The barrier for holes is the channel's valence edge less the insulator's, and that for electrons is the insulator's conduction edge less the channel's. By our own rule, the glass's valence edge passes over one filled level for every 20 anions, which in oxides usually puts it 0.2 to 0.7 eV under the highest, and with nitrogen can put it further. Its conduction edge passes over up to as many empty levels that are spread over fewer than ten atoms.", "run_times": ["r²SCAN and HSE06 on the channel's crystal (4 atoms): 11 s on 16 vCPUs (Intel Xeon).", "melt, quench and vibrations of the glass with PET-MAD, 6 runs (140 atoms): 3,930 to 4,071 s each on 4 vCPUs (AMD EPYC).", "r²SCAN relaxation of the glass in the DFT code, 6 runs (140 atoms): 336 to 2,081 s each on 16 vCPUs (AMD EPYC, Intel Xeon).", "levels of the glass in the DFT code, once with HSE06 and twice with dielectric-dependent PBE0, 6 runs (140 atoms): 704 to 1,153 s each on 16 vCPUs (AMD EPYC).", "melt and quench of the insulator on the channel with PET-MAD, 10 runs (316 atoms): 930 to 1,971 s each on 16 vCPUs (AMD EPYC, Intel Xeon).", "r²SCAN relaxation of the stack in the DFT code, 10 runs (406 atoms): 478 to 844 s each on 16 vCPUs (AMD EPYC, Intel Xeon)."]}